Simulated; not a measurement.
{"formula": "Ca3SiO5", "space_group": "R3m", "property": "vacancy", "of": {"defect": "Si vacancy", "site": ["Si", "3a", 0, 0, 0.4379], "charge": 0}, "method": {"name": "r²SCAN supercell, relaxed in a fixed cell", "program": "dft", "known_error": "In 25 pure metals the vacancy's energy was 0.3 eV from the measured one on average and up to 1.1 eV off, and five vacancies other than O's in compounds with a gap were 0.2 to 1.1 eV too low; no alloy or metallic compound was checked, and of magnetic compounds only two oxides, whose O vacancies were 0.3 and 0.9 eV too high."}, "notes": ["Those differ slightly, which adds to the error of any difference between the runs, and can by itself fail a check.", "It is in a supercell of 108 atoms that repeats every 11.7 Å.", "In the compound the chemical potential of Si is at most its element's, and wherever it is lower, the vacancy costs less by as much.", "Only the neutral defect was calculated, though in a crystal with a gap a charged one may cost less.", "An element's sites are numbered in the order in which the structure lists them.", "The remaining notes are on the crystal's structure and ground state.", "The gap in r²SCAN is typically 20 to 30% too narrow, by our tests."], "caution": "Some of these results are doubtful; see the notes after them.", "values": {"formation_energy_with_its_atom_put_in_its_element_eV": 13.01, "element_as": "Si (space group Fd-3m)", "change_of_net_moment_muB": 0.0}, "structure": {"cell": {"a": 7.118, "c": 25.142}, "sites": [["Ca", "9b", 0.1505, 0.8495, 0], ["Ca", "9b", 0.1663, 0.8337, 0.7769], ["Ca", "9b", 0.1828, 0.8172, 0.5547], ["Si", "3a", 0, 0, 0.2239], ["Si", "3a", 0, 0, 0.4379], ["Si", "3a", 0, 0, 0.6587], ["O", "3a", 0, 0, 0.059], ["O", "3a", 0, 0, 0.1595], ["O", "3a", 0, 0, 0.3721], ["O", "3a", 0, 0, 0.5928], ["O", "3a", 0, 0, 0.8294], ["O", "3a", 0, 0, 0.945], ["O", "9b", 0.1239, 0.8761, 0.6815], ["O", "9b", 0.125, 0.875, 0.4599], ["O", "9b", 0.208, 0.792, 0.9109]], "relaxed_in": "r²SCAN", "starting_structure": "a calculated one from the Materials Project"}, "ground_state": {"method": "r²SCAN", "program": "dft", "energy_above_hull_meV_per_atom": 52, "magnetic_order": "none"}, "notes_on_the_results": {"notes": ["Another defect let the crystal relax to a form that is 6 meV per atom lower, so the crystal is unstable at 0 K, and these numbers are for the undistorted form.", "Of the sites that DFT relaxed, the cheapest is Si2. With no atom moved, it would take 17.81 eV in a run without spin, and perhaps far less with spin.", "Relaxing moves the nearest atoms: 4 O by between 0.03 Å inwards and 0.29 Å outwards. That counts only the distance from the site, and the whole move is up to 1.63 Å. The distances that shorten by 0.4 Å or more, to under 3.6 Å, are 2 Ca–O from 3.76 to 2.47 Å, 2 O–O from 2.68 to 1.49 Å, 2 Ca–O from 3.90 to 3.20 Å, 2 Ca–O from 4.08 to 3.30 Å, 1 O–Si from 4.25 to 3.50 Å, 2 O–O from 3.59 to 2.94 Å and 4 more, which may include new bonds.", "The crystal's gap in r²SCAN is 3.82 eV, and the vacancy leaves 6.0 electrons in it, about 0.6 eV above the valence band.", "A learned potential (PET-OMat) gave DFT its first guesses. It also pushed the atoms around this vacancy to look for other minima, and the lowest that it reached in that way led DFT to a higher form. Nine further starting structures for DFT had a new bond or two between the vacancy's anions. One of those gave the lowest form. Also relaxed: Si3 from a pushed guess, 0.11 eV higher (its largest move is O's 1.43 Å, its shortest new contact is O–O at 1.45 Å and its highest filled level lies about 0.3 eV above the valence band); Si1 from a starting structure with bonded anions, 0.18 eV higher (its largest move is O's 1.00 Å, its shortest new contact is O–O at 1.49 Å and its highest filled level lies about 0.8 eV above the valence band); Si2 from a pushed guess, 0.18 eV higher (its largest move is O's 0.82 Å, its shortest new contact is O–O at 1.49 Å and its highest filled level lies about 0.7 eV above the valence band); Si1 from a starting structure with bonded anions, 0.30 eV higher; Si1 from a pushed guess, 0.37 eV higher; Si3 from a starting structure with bonded anions, 0.42 eV higher; Si1 from a starting structure with bonded anions, 0.50 eV higher; Si1 from the undistorted crystal, 0.68 eV higher; Si2 from the undistorted crystal, 1.13 eV higher; Si3 from the undistorted crystal, 1.64 eV higher.", "The remaining notes are on the crystal's structure and ground state.", "Another structure of this formula, one from the Materials Project in space group P-1, lies 36 meV per atom below the crystal."]}, "run_times": {"this_property": ["The learned potential PET-OMat, relaxations of a supercell with a vacancy (107 atoms, 3 defect positions): 3.1 min on 16 vCPUs (AMD EPYC).", "r²SCAN relaxation in a fixed cell, 23 runs (4 k-points): from 30 s (107 atoms, 10 steps) to 94 s (107 atoms, spin-polarised, 4 steps) on 16 vCPUs, summing to 22 min.", "r²SCAN single point, 35 runs (107 atoms): from 24 s (4 k-points, spin-polarised) to 4.1 min (3×3×3 k-mesh) on 16 vCPUs, summing to 26 min.", "r²SCAN single point, 4 runs: from 8 s (27 atoms, 16 k-points) to 52 s (107 atoms, 4 k-points) on 4 vCPUs (AMD EPYC), summing to 2.3 min.", "r²SCAN single point, 5 runs (107 atoms, 4 k-points, spin-polarised): 2.3 to 3.7 min each on 16 vCPUs (AMD EPYC), summing to 14 min.", "Together these used 18 vCPU-hours.", "Its runs, timed or not, include those on the perfect crystal, but not any shared ones behind its element's energy."]}}